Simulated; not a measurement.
{"formula": "Ca2LaGeS4Cl3", "space_group": "Cmc2_1", "property": "band gap", "method": {"name": "HSE06, without phonons or spin–orbit coupling, but for the values that name the coupling", "program": "dft", "known_error": "In our tests on 150 semiconductors to which it gave 1 to 4 eV, HSE06 missed the measured gap by 0.3 eV on average, and was up to about 1 eV too narrow in ionic ones."}, "notes": ["HSE06's band edges were sought on its k-mesh, at points where the ground state's bands lie at or near their edges, and where its own levels pointed to a narrower gap. So a place that symmetry doesn't fix is usually taken from those bands, and is only rough.", "If this is a halide perovskite, its gap with the coupling is far too narrow: in our tests by 0.5 eV with germanium, and in static cubic cells by 1.1 to 2.1 with tin and 1.5 with lead.", "Coordinates of k are in the reciprocal axes of the conventional cell."], "structure": {"cell": {"a": 9.405, "b": 17.406, "c": 6.357}, "sites": [["Ca", "8b", 0.2137, 0.0811, 0], ["La", "4a", 0, 0.3074, 0.0074], ["Ge", "4a", 0, 0.1578, 0.5753], ["S", "4a", 0, 0.0396, 0.7027], ["S", "4a", 0, 0.1629, 0.2254], ["S", "8b", 0.1857, 0.216, 0.7228], ["Cl", "4a", 0, 0.3761, 0.4184], ["Cl", "8b", 0.1792, 0.437, 0.8977]], "relaxed_in": "r²SCAN", "starting_structure": "a calculated one from the Materials Project"}, "values": {"band_gap_eV": 3.58, "gap_type": "indirect", "valence_top_at": "near k = (0.5, 0, 0)", "conduction_bottom_at": "near k = (0, 0, 0.32)", "least_direct_gap_eV": 3.78, "least_direct_gap_at": "near k = (0, 0, 0.27)", "band_gap_with_spin_orbit_eV": 3.58}, "ground_state": {"method": "r²SCAN", "program": "dft", "energy_above_hull_meV_per_atom": 0, "band_gap_eV": 2.86, "magnetic_order": "none"}, "notes_on_the_results": {"notes": ["Spin–orbit coupling doesn't change the gap in r²SCAN on this structure, and so is taken not to change HSE06's."]}, "run_times": {"this_property": ["HSE06 single point with band energies (22 atoms, 32 k-points, bands at 4 k-points): 64 s on 32 vCPUs (Intel Xeon).", "r²SCAN+SOC single point with band energies (22 atoms, 24 k-points, with a search for the band edges over many further k-points): 2.5 min on 16 vCPUs (Intel Xeon).", "Together these used 75 vCPU-minutes.", "Of these, the runs added for a study of the band edges with spin–orbit coupling (methods run: r²SCAN+SOC) used 41 vCPU-minutes.", "A calculation may also rest on runs that weren't added for it."]}}